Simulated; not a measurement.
{"formula": "BaTaVO6", "space_group": "P3", "property": "refractive index and optical absorption", "method": {"name": "r²SCAN by independent particles, moved to HSE06's gap, without excitons, local fields, phonons or spin–orbit coupling", "program": "dft", "known_error": "In our tests on 54 crystals with direct gaps over 1.2 eV, it missed the refractive index measured below the gap by 3% on average, while Abbe numbers were about a quarter too high, and absorption near the edge was often only half the measured."}, "notes": ["The onsets share the error of HSE06's gap. In our tests on 35 oxides of early transition metals to which it gave over 4 eV, HSE06's gap was always wider than the measured one, mostly an edge of absorption, by 1.0 eV on average.", "The remaining notes are on the crystal's structure and ground state.", "In our tests on thirteen oxides of pentavalent V, the gap in r²SCAN was from 13% narrower than the measured one to 30% wider, and more often wider."], "structure": {"cell": {"a": 5.196, "c": 5.696}, "sites": [["Ba", "1a", 0, 0, 0], ["Ta", "1b", "1/3", "2/3", 0.4582], ["V", "1c", "2/3", "1/3", 0.5405], ["O", "3d", 0.398, 0.0158, 0.3049], ["O", "3d", 0.4083, 0.3977, 0.6917]], "relaxed_in": "r²SCAN", "starting_structure": "a calculated one from the Alexandria database"}, "values": {"refractive_index_at_long_wavelengths": 2.06, "electronic_permittivity": 4.25, "refractive_index_at_589_nm": 2.13, "refractive_index_at_589_nm_by_polarisation": {"across c": 2.2, "along c": 1.99}, "birefringence_at_long_wavelengths": 0.183, "birefringence_at_589_nm": 0.214, "abbe_number": 20, "onset_of_direct_absorption_at_1_per_μm_eV": 4.22, "onset_above_band_gap_eV": 0.13, "onset_of_direct_absorption_at_10_per_μm_eV": 4.34, "direct_absorption_at_589_nm_per_μm": 0, "efficiency_of_an_ideal_solar_cell_0.5_μm_thick_by_direct_absorption_percent": 0.0}, "ground_state": {"method": "r²SCAN", "program": "dft", "energy_above_hull_meV_per_atom": 78, "magnetic_order": "none"}, "notes_on_the_results": {"notes": ["Every transition is moved up by 1.19 eV, which makes the least direct gap 4.11 eV, as in HSE06. The band gap in HSE06 is 4.09 eV, and without phonons nothing is absorbed between the two.", "The transition across r²SCAN's least direct gap, at Γ, is forbidden or nearly so: its Kane energy 2|p|²/m is under 0.01 eV. The first transition at that point whose mean Kane energy is 1 eV or more lies 2.99 eV higher.", "The polarisations' onsets lie close together: their spread, from where one reaches 1 per μm to where all do, is 0.08 eV.", "Up to 11 eV, the mean ε₂, smoothed by 0.1 eV, has 5 peaks, of which the lowest in energy and the most prominent are 5.6 at 4.6 eV, 3.4 at 5.6 eV, 4.5 at 7.1 eV and 5.9 at 8.1 eV."]}, "run_times": {"this_property": ["HSE06 single point with band energies (9 atoms, 81 k-points, bands at 6 k-points): 24 s on 16 vCPUs (AMD EPYC).", "r²SCAN single point with independent-particle optics, 2 runs (9 atoms, 150 k-points): 14 s (1 k-point for the optics, 31 empty bands) and 7.6 min (44 empty bands, k·p interpolation between the k-points) on 4 vCPUs (AMD EPYC).", "Together these used 38 vCPU-minutes."]}}